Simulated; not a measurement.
{"formula": "La2Y4Sn3O2", "space_group": "I4/mmm", "property": "orbital make-up of the electronic states", "method": {"name": "r²SCAN, with Löwdin's projections of the states", "program": "our DFT code", "known_error": "In our tests on 61 crystals, our DFT code and VASP agreed within 0.05 eV on a centre and 1 point on a share nine times in ten, but another choice of orbitals often changes a share by 10 to 60% of itself, and typically moves a centre by 0.1 eV, or by 0.3 for an early metal's d and 0.7 for a metal's p."}, "notes": ["Our DFT code projects the states on free atoms' orbitals, made orthogonal by Löwdin's method, and our own script averages over energy, so counts and shares are approximate.", "A shell's centre is the mean energy of the middle 80% of its filled states, over all its element's atoms, and its marks are the means around their 10% and 90% points. Its count includes its share of the bonds, so a formally empty shell has one too.", "What a shell has below the lowest energy that is counted, as in the 2s bands of N, O and F, is left out, so its count can be short.", "Energies are from the Fermi level, and states are counted down to −12 eV, or −17 for Sn 5s. A shell may have gaps between its marks, so its centre is a mean and needn't be a level. Weight in a distant band can pull a mark far out, and the centre too.", "Densities of states are of both spins, and are converged to about 5%, except beside narrow peaks and in dips. Those at the Fermi level are averaged over about 0.1 eV, so beside a steep edge they take in its tail.", "The rest of the states lies in shells that aren't named, such as most elements' outer s, or in no orbital, as between the atoms. Most metals' empty p shells aren't projected on, so their neighbours' counts and shares take in part of that weight.", "The d shells of La and Y are wide enough to take in part of the neighbours' states, so their weight in the filled states and at the Fermi level can be too high.", "The f shell of La is empty in the free atom, so its count is mixed in from other states, and its weight in the filled states and at the Fermi level depends much on the projection.", "These states are calculated without spin–orbit coupling, which would split Sn 5p.", "The remaining notes are on the crystal's structure and ground state.", "r²SCAN can give a metal moments that are too large, or that the real one lacks, and can choose the wrong order."], "structure": {"cell": {"a": 4.693, "c": 25.731}, "sites": [["La", "4e", 0, 0, 0.3047], ["Y", "8g", 0, 0.5, 0.0808], ["Sn", "2a", 0, 0, 0], ["Sn", "4e", 0, 0, 0.1708], ["O", "4e", 0, 0, 0.4084]], "relaxed_in": "r²SCAN", "starting_structure": "a calculated one from the Alexandria database"}, "values": {"filled_shells": {"La 5d": {"electrons_per_atom": 1.9, "centre_eV": -2.01, "lower_mark_eV": -6.4, "upper_mark_eV": -0.2}, "La 4f": {"electrons_per_atom": 0.1, "centre_eV": -1.68, "lower_mark_eV": -5.3, "upper_mark_eV": -0.2}, "Y 4d": {"electrons_per_atom": 1.8, "centre_eV": -2.88, "lower_mark_eV": -6.7, "upper_mark_eV": -0.4}, "Sn 5s": {"electrons_per_atom": 1.3, "centre_eV": -7.44, "lower_mark_eV": -8.0, "upper_mark_eV": -6.1}, "Sn 5p": {"electrons_per_atom": 3.2, "centre_eV": -1.96, "lower_mark_eV": -3.1, "upper_mark_eV": -1.2}, "O 2p": {"electrons_per_atom": 4.9, "centre_eV": -5.47, "lower_mark_eV": -6.2, "upper_mark_eV": -4.9}}, "states_at_the_fermi_level_per_eV_per_atom": 0.44, "mean_states_per_eV_per_atom_in_ranges_from_the_fermi_level": {"−1.5 to 0 eV": 0.38, "−0.3 to 0 eV": 0.46, "0 to 0.3 eV": 0.46, "0 to 1.5 eV": 0.76}, "shares_at_the_fermi_level_percent": {"Y 4d": 51, "La 5d": 29, "Sn 5p": 11, "La 4f": 3, "O 2p": 1, "the rest": 4}, "states_at_the_fermi_level_per_eV_per_atom_of_its_element": {"La 5d": 0.71, "La 4f": 0.084, "Y 4d": 0.61, "Sn 5s": 0.004, "Sn 5p": 0.17, "O 2p": 0.031}}, "ground_state": {"method": "r²SCAN", "program": "our DFT code", "energy_above_hull_meV_per_atom": 48, "magnetic_order": "ferromagnetic", "kind_of_order_is_decided_in_this_method": false}, "notes_on_the_results": {"notes": ["Within 1.5 eV of the Fermi level the density of states, per eV and atom and averaged over about 0.1 eV, is highest (1.47) at the upper end of that range. Within 1.5 eV of the Fermi level it is lowest (0.066) at −0.55 eV."]}, "run_times": {"this_property": ["Our DFT code, r²SCAN single point with density of states (11 atoms, 8×8×8 k-mesh, 14×14×14 k-mesh for the density of states, spin-polarised): 92 s on 16 vCPUs (AMD EPYC)."]}}